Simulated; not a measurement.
{"formula": "Ca2VO4Cl", "space_group": "Pbcm", "property": "refractive index and optical absorption", "method": {"name": "r²SCAN by independent particles, moved to HSE06's gap, without excitons, local fields, phonons or spin–orbit coupling", "program": "dft", "known_error": "In our tests on 54 crystals with direct gaps over 1.2 eV, it missed the refractive index measured below the gap by 3% on average, while Abbe numbers were about a quarter too high, and absorption near the edge was often only half the measured."}, "notes": ["The onsets share the error of HSE06's gap. In our tests on 35 oxides of early transition metals to which it gave over 4 eV, HSE06's gap was always wider than the measured one, mostly an edge of absorption, by 1.0 eV on average.", "Coordinates of k are in the reciprocal axes of the conventional cell.", "The remaining notes are on the crystal's structure and ground state.", "In our tests on thirteen oxides of pentavalent V, the gap in r²SCAN was from 13% narrower than the measured one to 30% wider, and more often wider."], "structure": {"cell": {"a": 6.291, "b": 7.13, "c": 11.036}, "sites": [["Ca", "4c", 0.1207, 0.25, 0], ["Ca", "4d", 0.3603, 0.528, 0.25], ["V", "4c", 0.6258, 0.25, 0], ["O", "8e", 0.2107, 0.5651, 0.0286], ["O", "8e", 0.464, 0.231, 0.624], ["Cl", "4d", 0.0146, 0.808, 0.25]], "relaxed_in": "r²SCAN", "starting_structure": "a measured one from the Crystallography Open Database"}, "values": {"refractive_index_at_long_wavelengths": 1.88, "electronic_permittivity": 3.55, "refractive_index_at_589_nm": 1.92, "refractive_index_at_589_nm_by_polarisation": {"along a": 1.94, "along b": 1.9, "along c": 1.93}, "birefringence_at_long_wavelengths": 0.043, "birefringence_at_589_nm": 0.046, "abbe_number": 32, "onset_of_direct_absorption_at_1_per_μm_eV": 5.11, "onset_above_band_gap_eV": 0.18, "onset_of_direct_absorption_at_10_per_μm_eV": 5.43, "direct_absorption_at_589_nm_per_μm": 0, "efficiency_of_an_ideal_solar_cell_0.5_μm_thick_by_direct_absorption_percent": 0.0}, "ground_state": {"method": "r²SCAN", "program": "dft", "energy_above_hull_meV_per_atom": 0, "magnetic_order": "none"}, "notes_on_the_results": {"notes": ["Every transition is moved up by 1.08 eV, which makes the least direct gap 4.93 eV, as in HSE06. That is also its band gap.", "The transition across r²SCAN's least direct gap, at the zone-boundary point k = (0.5, 0, 0), is weak: its Kane energy 2|p|²/m is 0.04 eV, as a mean over polarisations (0.00 along a, 0.13 along b and 0.00 along c). The first transition at that point whose mean Kane energy is 1 eV or more lies 0.90 eV higher.", "Some polarisation reaches 1 per μm at 5.05 eV, and at 5.16 eV all of them do, a spread of 0.11 eV. By axis, it is first reached at 5.13 eV along a, 5.05 eV along b and 5.16 eV along c.", "Up to 12 eV, the mean ε₂, smoothed, has peaks of 3.9 at 5.9 eV and 5.6 at 9.9 eV."]}, "run_times": {"this_property": ["HSE06 single point with band energies (32 atoms, 12 k-points, bands at 6 k-points): 46 s on 16 vCPUs (AMD EPYC).", "r²SCAN single point with independent-particle optics, 2 runs (32 atoms, 36 k-points): 52 s (1 k-point for the optics, 118 empty bands) and 14 min (163 empty bands) on 4 vCPUs (AMD EPYC).", "Together these used 74 vCPU-minutes."]}}